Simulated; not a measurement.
{"material": "amorphous Al₁O₁.₀₉N₀.₂₇ on monolayer MoSe₂", "family": "amorphous insulators on monolayer channels", "design": {"channel": "MoSe2", "host": "Al", "guest": null, "share": 0.3, "nitrogen": 0.2}, "what": "one periodic stack of amorphous Al₁O₁.₀₉N₀.₂₇ and monolayer MoSe₂, with two interfaces", "formula": "Al64Mo12H8N18O73Se24", "method": "A stack is periodic, with one perfect trigonal prismatic sheet of 12 formula units between the two faces of a film of the insulator. The film was melted and quenched alone by the learned potential PET-MAD, with every mass set to 25 u, and four hydrogens on each face, which extra anions balance (two H₂O in an oxide). Restraints kept it within 21 Å, the anions apart, and each hydrogen on an anion near its face. That potential, with D3's dispersion, laid the sheet on the film and set the stack's height. Then r²SCAN+rVV10 relaxed its atoms for up to about eight steps at Γ, and r²SCAN at one other k-point lined up the sheet and the film's middle by the potentials at their atoms. The insulator's edges are medians over 6 cells of the glass alone, which PET-MAD quenched and r²SCAN relaxed. They are from PBE0 with 1/ε∞ of exact exchange, in one snapshot of PET-MAD's zero-point and 300 K vibrations. The sheet is cut from the 2H crystal, as r²SCAN+rVV10 relaxes that. Its edges are the free sheet's in HSE06, each moved as spin–orbit coupling moves r²SCAN's. The code is our DFT code, but for the crystal, the spin–orbit shifts and the glass's ε∞, which are VASP's.", "check_against_measurements": {"summary": "This method failed its check, against 20 barriers for holes by photoemission on MoS₂ and WS₂ of one or more layers. A change of insulator was 1.31 eV off (root mean square), where 0.5 was allowed and predicting no change gives 1.28. The values were 1.0 eV off, and the worst, one each of TiO₂ and ZnO, 2.5 eV. Three changes of channel on silica were 0.95 eV off, against 0.57. Six conduction edges by internal photoemission were from 0.4 eV too low to 1.4 eV too high. These figures are from before hydrogen was tethered to the anions in the melt. The channel's gap, which the barrier for electrons subtracts, is unchecked, as are the density, the permittivity and the bonds.", "properties": {}}, "caveats": ["The barriers rest on the dipoles of the film's faces, which the potential and the assumed amount of hydrogen set, and the standard errors leave that out. The potential feels no long-range field, and nothing keeps a film unpolarised. So a stack's barriers are for the film's middle, between faces whose own can differ by 2 eV. An insulator that is grown on a sheet may meet it quite differently, and its screening of the sheet's gap isn't included.", "A stack has a gap if r²SCAN gives it over 0.3 eV at its one k-point. The others are averaged in, and the mean is unsound if they are the majority.", "By our own rule, a cell is partly crystallised if its cations' strongest Bragg peak is over half a perfect crystal's. Glassy ones have 0.15 to 0.4 of it, and some lie between.", "The hybrid's gaps of these glasses can miss those of real films by about 2 eV either way. Silica's is 9.9 eV against a measured 8.9 (Afanas'ev and Stesmans, 2000).", "The quick quench leaves defects in some films, such as molecules of water, or silicon with under four anions."], "this_stack": {"electron_barrier_ev": 1.698, "hole_barrier_ev": 2.426, "r2scan_gap_at_one_k_point_ev": 1.082}, "mean_of_all_stacks": {"electron_barrier_ev": 1.504, "hole_barrier_ev": 2.623, "percent_with_a_gap": 100.0}, "partly_crystallised": false, "strongest_bragg_peak_of_the_cations": 0.318, "closest_pair_across_without_hydrogen": {"atoms": "Se–Al", "angstrom": 3.07}, "hydrogens_on_no_anion": 0, "oxygens_with_two_or_more_hydrogens": 0, "quench_ps": 14.7, "structure_from_learned_potential": {"lattice_angstrom": [[11.46, 0.0, 0.0], [-5.73, 9.924, 0.0], [0.0, 0.0, 26.524]], "sites_fractional": [["Mo", 0.1523, 0.6524, 0.0635], ["Se", 0.8186, 0.318, 0.0011], ["Se", 0.8208, 0.3202, 0.1254], ["Mo", 0.3179, 0.9852, 0.0634], ["Se", 0.9858, 0.6524, 0.0009], ["Se", 0.9852, 0.6528, 0.1255], ["Mo", 0.1527, 0.1519, 0.0638], ["Se", 0.8188, 0.8204, 0.0009], ["Se", 0.8186, 0.8185, 0.1256], ["Mo", 0.3192, 0.4857, 0.0634], ["Se", 0.9861, 0.152, 0.0017], ["Se", 0.9862, 0.153, 0.1262], ["Mo", 0.4835, 0.817, 0.0646], ["Se", 0.1527, 0.4861, 0.001], ["Se", 0.1529, 0.4862, 0.126], ["Mo", 0.4856, 0.3192, 0.0632], ["Se", 0.1525, 0.9861, 0.0009], ["Se", 0.1517, 0.9849, 0.1259], ["Mo", 0.6516, 0.6531, 0.0629], ["Se", 0.3187, 0.3187, 0.001], ["Se", 0.3197, 0.3192, 0.1258], ["Mo", 0.8187, 0.9856, 0.0641], ["Se", 0.4846, 0.6529, 0.0009], ["Se", 0.4854, 0.6508, 0.1262], ["Mo", 0.6519, 0.1524, 0.0641], ["Se", 0.3192, 0.8186, 0.0014], ["Se", 0.3168, 0.8188, 0.1263], ["Mo", 0.819, 0.486, 0.0632], ["Se", 0.486, 0.1521, 0.0011], ["Se", 0.484, 0.152, 0.1256], ["Mo", 0.9858, 0.8198, 0.0631], ["Se", 0.6523, 0.4859, 0.0006], ["Se", 0.6523, 0.4873, 0.1248], ["Mo", 0.9868, 0.3193, 0.0634], ["Se", 0.6486, 0.9833, 0.0033], ["Se", 0.6515, 0.9855, 0.1266], ["O", 0.9575, 0.314, 0.3805], ["Al", 0.7113, 0.8959, 0.753], ["O", 0.8457, 0.3658, 0.2956], ["O", 0.0445, 0.2085, 0.6175], ["Al", 0.1459, 0.3841, 0.5957], ["Al", 0.4348, 0.6271, 0.4025], ["N", 0.3808, 0.2065, 0.6689], ["Al", 0.29, 0.3568, 0.7492], ["O", 0.0876, 0.8483, 0.3202], ["Al", 0.836, 0.8886, 0.4312], ["O", 0.6229, 0.6992, 0.6581], ["Al", 0.5736, 0.5363, 0.6788], ["O", 0.5602, 0.7301, 0.5595], ["O", 0.8115, 0.8622, 0.4964], ["O", 0.1975, 0.2669, 0.4752], ["Al", 0.3273, 0.161, 0.8195], ["O", 0.7873, 0.0917, 0.9074], ["O", 0.6562, 0.4691, 0.7129], ["O", 0.4997, 0.0198, 0.394], ["O", 0.8943, 0.2337, 0.7205], ["O", 0.6093, 0.1579, 0.5379], ["N", 0.0677, 0.0502, 0.5289], ["Al", 0.8368, 0.5706, 0.6968], ["Al", 0.2018, 0.4967, 0.3012], ["O", 0.1267, 0.5193, 0.4498], ["Al", 0.5092, 0.3038, 0.725], ["O", 0.889, 0.6643, 0.7689], ["O", 0.9896, 0.5705, 0.3614], ["N", 0.0077, 0.4585, 0.8079], ["Al", 0.4152, 0.4361, 0.8315], ["Al", 0.9408, 0.8424, 0.5379], ["Al", 0.5751, 0.936, 0.4251], ["O", 0.4574, 0.3663, 0.2866], ["O", 0.6717, 0.3381, 0.2157], ["O", 0.5645, 0.1846, 0.7241], ["O", 0.3634, 0.1264, 0.3518], ["Al", 0.147, 0.7296, 0.3371], ["Al", 0.8288, 0.4896, 0.3294], ["N", 0.132, 0.2084, 0.7221], ["Al", 0.4825, 0.6116, 0.6053], ["Al", 0.025, 0.0581, 0.594], ["O", 0.7264, 0.1802, 0.8128], ["Al", 0.4676, 0.5162, 0.3034], ["O", 0.7181, 0.021, 0.5539], ["Al", 0.3685, 0.7369, 0.3049], ["O", 0.6879, 0.8748, 0.4016], ["O", 0.4101, 0.4853, 0.7035], ["Al", 0.4438, 0.0768, 0.6749], ["O", 0.3735, 0.5822, 0.2747], ["O", 0.7083, 0.0823, 0.4532], ["Al", 0.7188, 0.9228, 0.3348], ["Al", 0.6143, 0.0685, 0.5906], ["Al", 0.0346, 0.0951, 0.7821], ["O", 0.856, 0.9032, 0.592], ["Al", 0.1008, 0.8676, 0.433], ["N", 0.7406, 0.5628, 0.4396], ["O", 0.3742, 0.7196, 0.8248], ["O", 0.7815, 0.9582, 0.6843], ["O", 0.9535, 0.8509, 0.4007], ["O", 0.8136, 0.4768, 0.6336], ["O", 0.3712, 0.916, 0.7114], ["O", 0.3016, 0.6119, 0.3602], ["O", 0.3832, 0.2869, 0.8718], ["Al", 0.9128, 0.254, 0.3135], ["O", 0.1053, 0.0131, 0.6386], ["O", 0.9383, 0.2394, 0.4827], ["Al", 0.8572, 0.1584, 0.4123], ["O", 0.5507, 0.8747, 0.3152], ["Al", 0.2466, 0.1476, 0.5015], ["Al", 0.5701, 0.09, 0.7766], ["Al", 0.7924, 0.8256, 0.6529], ["N", 0.4122, 0.309, 0.7772], ["O", 0.0169, 0.7918, 0.4887], ["O", 0.1637, 0.7309, 0.7887], ["O", 0.5428, 0.5949, 0.8461], ["Al", 0.7111, 0.249, 0.2572], ["O", 0.7416, 0.1823, 0.6376], ["Al", 0.7121, 0.8648, 0.5468], ["Al", 0.3985, 0.3182, 0.6087], ["N", 0.3252, 0.8758, 0.3113], ["O", 0.2445, 0.034, 0.4504], ["Al", 0.2325, 0.5805, 0.7984], ["O", 0.8372, 0.8897, 0.3123], ["Al", 0.0991, 0.7346, 0.5336], ["O", 0.6767, 0.8978, 0.8218], ["N", 0.5189, 0.2445, 0.453], ["O", 0.9335, 0.1538, 0.8123], ["O", 0.6855, 0.419, 0.5336], ["Al", 0.6789, 0.3798, 0.4287], ["O", 0.3824, 0.2279, 0.5485], ["O", 0.1713, 0.7361, 0.651], ["Al", 0.5438, 0.2611, 0.5192], ["Al", 0.5097, 0.2717, 0.3226], ["N", 0.0857, 0.3227, 0.2915], ["Al", 0.3548, 0.8239, 0.6516], ["Al", 0.9005, 0.2793, 0.7866], ["N", 0.3943, 0.0342, 0.8067], ["O", 0.2475, 0.7631, 0.5087], ["Al", 0.5265, 0.7251, 0.821], ["Al", 0.2542, 0.9883, 0.3047], ["O", 0.8104, 0.667, 0.5522], ["O", 0.8915, 0.9284, 0.7635], ["Al", 0.9217, 0.8123, 0.3335], ["Al", 0.2594, 0.7132, 0.4489], ["Al", 0.0764, 0.8377, 0.6491], ["O", 0.9424, 0.0666, 0.427], ["Al", 0.718, 0.5173, 0.5885], ["Al", 0.9576, 0.826, 0.7412], ["N", 0.4607, 0.9848, 0.6225], ["Al", 0.9994, 0.6035, 0.7797], ["O", 0.8125, 0.637, 0.3271], ["O", 0.8474, 0.3945, 0.4523], ["Al", 0.1176, 0.577, 0.682], ["N", 0.2722, 0.443, 0.8026], ["O", 0.3792, 0.5351, 0.4569], ["O", 0.3959, 0.6909, 0.648], ["Al", 0.256, 0.8915, 0.7612], ["Al", 0.7725, 0.0638, 0.8444], ["Al", 0.9798, 0.421, 0.5082], ["O", 0.8661, 0.3134, 0.556], ["O", 0.5649, 0.156, 0.2947], ["Al", 0.8692, 0.3576, 0.6197], ["O", 0.2491, 0.0805, 0.2549], ["Al", 0.4071, 0.1045, 0.4155], ["N", 0.5552, 0.4795, 0.6137], ["O", 0.5566, 0.7354, 0.7506], ["N", 0.5456, 0.6, 0.3607], ["O", 0.1371, 0.4337, 0.5347], ["O", 0.1754, 0.6316, 0.2892], ["N", 0.6595, 0.3893, 0.3592], ["Al", 0.6776, 0.5646, 0.3773], ["Al", 0.0242, 0.1453, 0.4832], ["O", 0.4339, 0.7763, 0.433], ["O", 0.641, 0.0081, 0.7402], ["N", 0.1407, 0.9291, 0.7234], ["Al", 0.0383, 0.2678, 0.6821], ["O", 0.2432, 0.5976, 0.7277], ["Al", 0.7643, 0.1679, 0.5131], ["Al", 0.1971, 0.099, 0.6931], ["N", 0.893, 0.75, 0.6752], ["O", 0.7902, 0.0989, 0.3481], ["Al", 0.7507, 0.0955, 0.6907], ["O", 0.3149, 0.423, 0.6013], ["O", 0.154, 0.0798, 0.8161], ["N", 0.0533, 0.4208, 0.645], ["O", 0.9705, 0.5421, 0.7155], ["O", 0.9701, 0.5663, 0.5249], ["O", 0.0636, 0.8192, 0.5812], ["Al", 0.4126, 0.6422, 0.7112], ["O", 0.1809, 0.7803, 0.4068], ["Al", 0.985, 0.4615, 0.4081], ["Al", 0.8183, 0.5707, 0.4987], ["O", 0.7957, 0.1541, 0.2517], ["Al", 0.4963, 0.9984, 0.3272], ["Al", 0.2245, 0.4352, 0.4784], ["H", 0.8423, 0.1506, 0.222], ["H", 0.1185, 0.2641, 0.2756], ["H", 0.5808, 0.3217, 0.215], ["H", 0.298, 0.1775, 0.2568], ["H", 0.0049, 0.4518, 0.8464], ["H", 0.3822, 0.9781, 0.8385], ["H", 0.3493, 0.2731, 0.9059], ["H", 0.7987, 0.0297, 0.9282]]}, "structure_after_r2scan": {"lattice_angstrom": [[11.46, 0.0, 0.0], [-5.73, 9.924, 0.0], [0.0, 0.0, 26.524]], "sites_fractional": [["Mo", 0.0963, 0.6068, 0.0821], ["Se", 0.7635, 0.2736, 0.0188], ["Se", 0.763, 0.2734, 0.143], ["Mo", 0.2629, 0.9401, 0.0825], ["Se", 0.9302, 0.6073, 0.019], ["Se", 0.9294, 0.6072, 0.1445], ["Mo", 0.0973, 0.1059, 0.0822], ["Se", 0.7629, 0.7736, 0.0191], ["Se", 0.7623, 0.773, 0.1444], ["Mo", 0.2625, 0.4396, 0.0816], ["Se", 0.931, 0.1065, 0.0195], ["Se", 0.9308, 0.1064, 0.1443], ["Mo", 0.429, 0.7735, 0.0823], ["Se", 0.0962, 0.4405, 0.019], ["Se", 0.0963, 0.4397, 0.1445], ["Mo", 0.4293, 0.2729, 0.0813], ["Se", 0.0971, 0.9401, 0.0193], ["Se", 0.0957, 0.939, 0.1451], ["Mo", 0.5946, 0.6073, 0.0813], ["Se", 0.2623, 0.2725, 0.0189], ["Se", 0.2638, 0.2736, 0.1445], ["Mo", 0.7627, 0.9399, 0.082], ["Se", 0.4279, 0.6072, 0.0189], ["Se", 0.428, 0.606, 0.1444], ["Mo", 0.5962, 0.1058, 0.0813], ["Se", 0.2628, 0.7738, 0.0196], ["Se", 0.2624, 0.7731, 0.1454], ["Mo", 0.7626, 0.4408, 0.0814], ["Se", 0.429, 0.1056, 0.0191], ["Se", 0.4311, 0.1076, 0.1444], ["Mo", 0.9298, 0.7738, 0.0817], ["Se", 0.5957, 0.4407, 0.0186], ["Se", 0.5945, 0.4407, 0.1433], ["Mo", 0.9305, 0.2733, 0.0815], ["Se", 0.5955, 0.9386, 0.0193], ["Se", 0.5963, 0.9404, 0.1451], ["O", 0.9858, 0.3215, 0.3781], ["Al", 0.7236, 0.9086, 0.7497], ["O", 0.8709, 0.3642, 0.2981], ["O", 0.0572, 0.2192, 0.6137], ["Al", 0.1573, 0.3952, 0.5905], ["Al", 0.4456, 0.6346, 0.3965], ["N", 0.3934, 0.2177, 0.6654], ["Al", 0.3008, 0.3689, 0.7459], ["O", 0.0991, 0.8561, 0.3133], ["Al", 0.8485, 0.8965, 0.4264], ["O", 0.6344, 0.7092, 0.6546], ["Al", 0.5853, 0.5466, 0.6746], ["O", 0.5728, 0.7403, 0.5556], ["O", 0.824, 0.8722, 0.4921], ["O", 0.2092, 0.2755, 0.4715], ["Al", 0.3375, 0.1723, 0.8163], ["O", 0.7761, 0.0978, 0.9063], ["O", 0.6681, 0.4799, 0.7091], ["O", 0.5146, 0.0299, 0.3878], ["O", 0.9062, 0.2433, 0.7174], ["O", 0.6209, 0.1688, 0.5339], ["N", 0.0815, 0.0585, 0.5253], ["Al", 0.8485, 0.5812, 0.692], ["Al", 0.215, 0.5055, 0.297], ["O", 0.136, 0.5287, 0.4442], ["Al", 0.5201, 0.3153, 0.7217], ["O", 0.9019, 0.6765, 0.7657], ["O", 0.9984, 0.5768, 0.3531], ["N", 0.0165, 0.4673, 0.8042], ["Al", 0.4263, 0.4473, 0.8282], ["Al", 0.9535, 0.8533, 0.5333], ["Al", 0.5888, 0.9446, 0.4191], ["O", 0.4676, 0.3715, 0.2791], ["O", 0.7288, 0.415, 0.2476], ["O", 0.5746, 0.1954, 0.7215], ["O", 0.3766, 0.134, 0.3453], ["Al", 0.1563, 0.7343, 0.3307], ["Al", 0.8333, 0.4926, 0.3172], ["N", 0.143, 0.2192, 0.719], ["Al", 0.4936, 0.6199, 0.6006], ["Al", 0.038, 0.0684, 0.5901], ["O", 0.7356, 0.1899, 0.8098], ["Al", 0.4773, 0.5205, 0.2977], ["O", 0.7294, 0.0312, 0.5501], ["Al", 0.3809, 0.7448, 0.2988], ["O", 0.7002, 0.8804, 0.3965], ["O", 0.4222, 0.4958, 0.7], ["Al", 0.4556, 0.0877, 0.6718], ["O", 0.3865, 0.5909, 0.2694], ["O", 0.7199, 0.0885, 0.4492], ["Al", 0.7332, 0.9323, 0.3297], ["Al", 0.6262, 0.0795, 0.5863], ["Al", 0.0446, 0.107, 0.7793], ["O", 0.8682, 0.9143, 0.588], ["Al", 0.1131, 0.8769, 0.4272], ["N", 0.7542, 0.5706, 0.4338], ["O", 0.3883, 0.7336, 0.8212], ["O", 0.7921, 0.969, 0.6806], ["O", 0.9658, 0.8598, 0.3949], ["O", 0.8256, 0.4882, 0.6287], ["O", 0.3831, 0.927, 0.7084], ["O", 0.3118, 0.6197, 0.3545], ["O", 0.3919, 0.2978, 0.8688], ["Al", 0.9369, 0.2562, 0.3124], ["O", 0.1179, 0.0234, 0.6349], ["O", 0.9499, 0.2458, 0.4793], ["Al", 0.8735, 0.1696, 0.4103], ["O", 0.5654, 0.8832, 0.3096], ["Al", 0.2599, 0.1568, 0.4963], ["Al", 0.58, 0.1, 0.7735], ["Al", 0.8034, 0.8366, 0.6489], ["N", 0.423, 0.3208, 0.7741], ["O", 0.0297, 0.8044, 0.4837], ["O", 0.1759, 0.7383, 0.7846], ["O", 0.5548, 0.606, 0.8427], ["Al", 0.7372, 0.2622, 0.2582], ["O", 0.7546, 0.1946, 0.6336], ["Al", 0.7243, 0.8756, 0.5422], ["Al", 0.4095, 0.3282, 0.604], ["N", 0.3375, 0.8818, 0.3063], ["O", 0.257, 0.0434, 0.4447], ["Al", 0.2458, 0.5958, 0.7943], ["O", 0.8514, 0.8996, 0.3062], ["Al", 0.1099, 0.744, 0.5278], ["O", 0.6889, 0.9092, 0.8187], ["N", 0.5315, 0.2541, 0.4477], ["O", 0.9422, 0.1633, 0.811], ["O", 0.6964, 0.4299, 0.5288], ["Al", 0.6934, 0.3873, 0.4226], ["O", 0.3946, 0.2379, 0.5439], ["O", 0.1839, 0.7477, 0.6479], ["Al", 0.5559, 0.2717, 0.5138], ["Al", 0.5239, 0.2789, 0.3154], ["N", 0.1087, 0.3279, 0.2889], ["Al", 0.3676, 0.8351, 0.6484], ["Al", 0.9092, 0.2877, 0.7838], ["N", 0.404, 0.0447, 0.8037], ["O", 0.2587, 0.7728, 0.5028], ["Al", 0.5396, 0.7369, 0.8174], ["Al", 0.2674, 0.9942, 0.2988], ["O", 0.8214, 0.678, 0.5475], ["O", 0.903, 0.9403, 0.7599], ["Al", 0.9333, 0.8193, 0.3279], ["Al", 0.2702, 0.7217, 0.4428], ["Al", 0.0873, 0.8475, 0.6443], ["O", 0.955, 0.0735, 0.4239], ["Al", 0.729, 0.528, 0.5834], ["Al", 0.9691, 0.8369, 0.7375], ["N", 0.4759, 0.9963, 0.6202], ["Al", 0.0096, 0.6128, 0.7758], ["O", 0.8224, 0.6447, 0.3214], ["O", 0.858, 0.3946, 0.445], ["Al", 0.1295, 0.5876, 0.6779], ["N", 0.285, 0.4571, 0.799], ["O", 0.3878, 0.5438, 0.4511], ["O", 0.4077, 0.7017, 0.6441], ["Al", 0.2672, 0.901, 0.7579], ["Al", 0.78, 0.0739, 0.8433], ["Al", 0.9903, 0.4308, 0.5016], ["O", 0.8782, 0.3254, 0.5509], ["O", 0.5784, 0.1613, 0.2872], ["Al", 0.8814, 0.369, 0.6145], ["O", 0.2687, 0.0822, 0.2462], ["Al", 0.4213, 0.115, 0.4093], ["N", 0.5664, 0.4902, 0.6094], ["O", 0.569, 0.7471, 0.7473], ["N", 0.554, 0.602, 0.3552], ["O", 0.1479, 0.4443, 0.5294], ["O", 0.1877, 0.6387, 0.2822], ["N", 0.6701, 0.3951, 0.3536], ["Al", 0.6892, 0.5701, 0.3716], ["Al", 0.0365, 0.1525, 0.4798], ["O", 0.4455, 0.7857, 0.4268], ["O", 0.6526, 0.02, 0.7369], ["N", 0.1524, 0.9402, 0.7203], ["Al", 0.0495, 0.2785, 0.6779], ["O", 0.2556, 0.6077, 0.7234], ["Al", 0.7754, 0.1774, 0.5086], ["Al", 0.2084, 0.1095, 0.6896], ["N", 0.9046, 0.7609, 0.6714], ["O", 0.8068, 0.1068, 0.3467], ["Al", 0.7611, 0.1063, 0.6868], ["O", 0.3265, 0.434, 0.5968], ["O", 0.1642, 0.0931, 0.8137], ["N", 0.0648, 0.4314, 0.6406], ["O", 0.9819, 0.553, 0.7114], ["O", 0.9796, 0.5761, 0.5176], ["O", 0.0742, 0.8263, 0.5768], ["Al", 0.4261, 0.6535, 0.7071], ["O", 0.1894, 0.7867, 0.401], ["Al", 0.996, 0.4688, 0.4001], ["Al", 0.8279, 0.5822, 0.4935], ["O", 0.8113, 0.1584, 0.2504], ["Al", 0.5094, 0.0053, 0.321], ["Al", 0.2334, 0.4433, 0.4727], ["H", 0.8484, 0.1406, 0.2207], ["H", 0.1392, 0.2786, 0.2654], ["H", 0.6464, 0.4132, 0.2363], ["H", 0.3159, 0.1795, 0.248], ["H", 0.0141, 0.4626, 0.8427], ["H", 0.3926, 0.9903, 0.8359], ["H", 0.3531, 0.2811, 0.902], ["H", 0.7706, 0.0349, 0.9313]]}, "definitions": "The barrier for holes is the channel's valence edge less the insulator's, and that for electrons is the insulator's conduction edge less the channel's. By our own rule, the glass's valence edge passes over one filled level for every 20 anions, which in oxides usually puts it 0.2 to 0.7 eV under the highest, and with nitrogen can put it further. Its conduction edge passes over up to as many empty levels that are spread over fewer than ten atoms.", "run_times": ["r²SCAN and HSE06 on the channel in our DFT code, 2 runs (3 to 12 atoms): 10 to 58 s each on 16 vCPUs (AMD EPYC).", "melt, quench and vibrations of the glass with PET-MAD, 6 runs (130 atoms): 1,934 to 3,005 s each on 4 vCPUs (AMD EPYC).", "r²SCAN relaxation of the glass in our DFT code, 6 runs (130 atoms): 76 to 394 s each on 16 vCPUs (AMD EPYC, Intel Xeon).", "levels of the glass in our DFT code, once with HSE06 and twice with dielectric-dependent PBE0, 6 runs (130 atoms): 138 to 437 s each on 16 vCPUs (AMD EPYC, Intel Xeon).", "melt and quench of the film with PET-MAD, 16 runs (163 atoms): 1,079 to 4,240 s each on 4 vCPUs (AMD EPYC, Intel Xeon).", "relaxation of the sheet on the film with PET-MAD and D3, 16 runs (199 atoms): 405 to 854 s each on 4 vCPUs (AMD EPYC, Intel Xeon).", "r²SCAN+rVV10 relaxation of the stack in our DFT code, 16 runs (199 atoms): 70 to 123 s each on 16 vCPUs (AMD EPYC)."]}